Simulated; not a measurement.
{"formula": "CaAu2Sb", "space_group": "Fm-3m", "property": "Mössbauer parameters", "of": {"nucleus": "121Sb"}, "method": {"name": "r²SCAN", "program": "dft", "known_error": "In our tests its isomer shifts missed 16 measured ones by 0.5 mm/s on average, and its quadrupole couplings missed 83 measured ones of various elements, three of them Sb's, by 10% in the median."}, "notes": ["The parameters are for atoms at rest. Velocities are for the γ ray of 37.13 keV.", "The isomer shift is against InSb, from the density at the nucleus by a straight line that is fitted to the measured shifts of 16 sites. In our tests that line put InSb itself at +0.47 mm/s, and not at zero. How well it ranks similar crystals hasn't been tested.", "The values leave out spin–orbit coupling."], "values": {"sites": {"Sb": {"isomer_shift_mm_per_s": -1.9, "quadrupole_coupling_mm_per_s": 0}}}, "structure": {"cell": {"a": 7.054}, "sites": [["Ca", "4a", 0, 0, 0], ["Au", "8c", 0.25, 0.25, 0.25], ["Sb", "4b", 0.5, 0.5, 0.5]], "relaxed_in": "r²SCAN", "starting_structure": "a calculated one from the Alexandria database"}, "ground_state": {"method": "r²SCAN", "program": "dft", "energy_above_hull_meV_per_atom": 160, "magnetic_order": "none"}, "notes_on_the_results": {"notes": ["By Löwdin's projections, Sb's valence shell holds 1.77 s and 3.62 p electrons. These counts move charge from anions to cations, so they compare only between sites with like neighbours, and to about 0.03 electron. In a few test crystals an s electron was worth about −19 mm/s of shift, and a p electron +1."]}, "run_times": {"this_property": ["r²SCAN single point with electric field gradients, 2 runs (4 atoms): 11 s (23×23×23 k-mesh) and 14 s (17×17×17 k-mesh) on 4 vCPUs.", "r²SCAN single point (4 atoms, 13×13×13 k-mesh): 6 s on 4 vCPUs (AMD EPYC).", "Together these used 2.1 vCPU-minutes."]}}